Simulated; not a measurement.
{"fragment": "CH3C(CH3)CH3", "formula": "C4H9", "face": "NiAl(100)", "about": "Part of a network of reactions for the thermal atomic layer deposition of NiAl on itself. The slab was cut from the crystal at rev-vdW-DF2's lattice (a = 2.881 Å), and is 8.6 Å thick, with its lowest 57% of atoms held and Al outermost. In rev-vdW-DF2 its surface energy is 26% above that of the lowest face that was tried, (110), at chemical potentials midway between those of the film's equilibria with its two neighbouring solids. In rev-vdW-DF2's tests of this slab with Cl, CO and an adatom, a finer k-mesh than the energies' moved an energy of adsorption by up to 0.02 eV (1.4%), a wider cell (where the site was the same) by 0.007 eV (0.4%), and more held layers by 0.03 eV (1.9%), where the percentages are of those energies' mean size.", "method": "Plane-wave PAW DFT. rev-vdW-DF2 made the structures and vibrations, from starts that learned potentials proposed, and r²SCAN+rVV10, optB88-vdW and RPBE are single points on those structures. optB88-vdW is close kin to rev-vdW-DF2, so their agreement shows little, and RPBE has no dispersion, so it binds large fragments too weakly. A star marks what is adsorbed. Each fragment is alone in its cell on a clean face, where a film that grows is crowded and rough. Energies are electronic, with no zero-point energy unless they say so. The slab is Al48Ni36, with its lowest 48 atoms held, in a cell of 1.00 nm² by 25 Å, with a dipole correction. Its k-mesh is 2×2 shifted for structures and 3×3 shifted for energies, which are extrapolated from a Gaussian smearing of 0.2 eV. Each energy had a search for lower electronic states. rev-vdW-DF2's also tested for a magnet, and the other methods have spin only where it found one. Free molecules and solids were relaxed in rev-vdW-DF2 too, in cells and meshes of their own, and each method has one cutoff for them and the slab. Atoms count as bonded within 1.22 times the sum of their covalent radii plus 0.1 Å, and hollows of different stacking aren't told apart. Wavenumbers are with the slab held still, so by the reduced mass the stretch of a bond to one of its atoms is too low, by up to about half where that atom is much the lighter.", "search": "The learned potential PET-MAD relaxed 112 starts, which were made by docking it at random sites. It then tried 64 changes to the lowest. Another learned potential relaxed 144 more starts. DFT relaxed 1 of the proposed structures.", "known_errors": ["Against 9 binding energies of H, O and small molecules on Ru, Rh and Ir, derived from measurements, the mean absolute error was 0.33 eV (29% of the mean size) in rev-vdW-DF2, 0.49 (43%) in r²SCAN+rVV10, 0.33 (29%) in optB88-vdW and 0.29 (25%) in RPBE. In rev-vdW-DF2, all of them were too strong. RPBE's error is mostly that of NH₃ and two alkanes, which it binds too weakly or not at all. In rev-vdW-DF2, 7 differences between them of over 0.2 eV (0.61 on average) were 25% off, and 100% had the right sign. So rev-vdW-DF2 missed our pass mark (0.2 eV and 25%, with differences under 50% off and 85% right in sign). Trends between faces are barely tested. No measured case had a halogen, a precursor or a large ligand, or was on Mo or a compound.", "A random 75 early fragments were searched again, about three times as hard and from another seed. In rev-vdW-DF2 that found a state over 0.1 eV lower (3% of a mean formation energy) in 6 of them, by at most 0.8 eV. The larger ones among them had had about 50 to 65 starts on PET-MAD, where later ones have 112."], "first_starts_that_became_something_else_on_PET-MAD": {"CH3C(CH2)CH3* + H*": 4}, "formation_energy_eV": {"reaction": "4 CH4(g) → CH3C(CH3)CH3* + 3.5 H2(g)", "rev-vdW-DF2": 1.61, "r²SCAN+rVV10": 1.88, "optB88-vdW": 1.53, "RPBE": 2.89, "range": "1.36 eV, 69% of their mean size (0.35 eV without RPBE)", "signs": "agree"}, "in_rev-vdW-DF2": {"bonded": "C to 1 Al", "bonds_to_the_slab_Å": {"C5–Al(s)": [2.07]}, "own_bonds_Å": {"C1–C5": 1.53, "C5–C6": 1.53, "C5–C10": 1.53}, "bader_charge_e": -0.79, "bader_charges_e": {"C1": -0.01, "C5": -0.53, "C6": 0.01, "C10": 0.01}, "work_function_eV": {"clean": 4.22, "with_it": 4.04}, "largest_move_of_a_slab_atom_Å": 0.29, "structure_Å": "C1 0.00 0.00 2.83; H2 0.04 -0.04 3.94; H3 0.01 -1.05 2.48; H4 0.93 0.49 2.50; C5 -1.25 0.76 2.36; C6 -2.48 0.04 2.93; H7 -3.42 0.55 2.67; H8 -2.56 -1.01 2.58; H9 -2.42 -0.01 4.04; C10 -1.20 2.17 2.95; H11 -0.30 2.73 2.61; H12 -1.14 2.13 4.06; H13 -2.08 2.77 2.68; Al(s) -1.32 0.82 0.29"}, "run_times": ["a search for a fragment's poses with the learned potential PET-MAD (97 atoms): 475 s on 16 vCPUs (Intel Xeon).", "relaxations with a learned potential, and not DFT (97 atoms): 8 s on one shared H100.", "rev-vdW-DF2 relaxation of a slab, 2 runs (84 to 97 atoms): 53 to 188 s each on 16 vCPUs (AMD EPYC, Intel Xeon).", "rev-vdW-DF2 single point on a slab, with a search for lower electronic states, 3 runs (84 to 97 atoms): 25 to 516 s each on 16 vCPUs (AMD EPYC, Intel Xeon).", "r²SCAN+rVV10 single point on a slab, with a search for lower electronic states, 2 runs (84 to 97 atoms): 168 to 214 s each on 16 vCPUs (Intel Xeon).", "optB88-vdW single point on a slab, with a search for lower electronic states, 2 runs (84 to 97 atoms): 37 to 100 s each on 16 vCPUs (AMD EPYC, Intel Xeon).", "RPBE single point on a slab, with a search for lower electronic states, 2 runs (84 to 97 atoms): 47 to 58 s each on 16 vCPUs (AMD EPYC, Intel Xeon).", "rev-vdW-DF2 force constants of an adsorbate by finite differences in the DFT code, 3 runs (97 atoms): 336 to 530 s each on 16 vCPUs (AMD EPYC, Intel Xeon)."]}